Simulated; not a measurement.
{"material": "PbTi₀.₂₅Ge₀.₇₅O₃/LaAl₀.₂₅Sc₀.₇₅O₃ on CaZr₀.₇₅Ti₀.₂₅O₃(001)", "family": "junctions of perovskite oxides", "design": {"substrate": "CaZr0.75Ti0.25O3", "face": "001", "first": "PbTi0.25Ge0.75O3", "second": "LaAl0.25Sc0.75O3"}, "junction": "PbTi₀.₂₅Ge₀.₇₅O₃/LaAl₀.₂₅Sc₀.₇₅O₃ on CaZr₀.₇₅Ti₀.₂₅O₃(001)", "structure": "perovskite", "substrate": "CaZr₀.₇₅Ti₀.₂₅O₃", "face": "(001)", "method": {"program": "dft", "version": "0.2.0 for most permittivities and relaxations of superlattices", "settings": "PAW at 520 eV. Each layer is relaxed in r²SCAN as a strained bulk crystal. Its band edges are those of a dielectric-dependent hybrid, which is PBE0 with its share of exact exchange set once to the inverse of the layer's electronic permittivity in r²SCAN. r²SCAN adds the shifts from a finer k-mesh and from spin–orbit coupling. The potentials at the atoms of an r²SCAN superlattice line up the two layers, whose middles are held while the interfaces relax, and the barriers are the mean of its two interfaces'."}, "check_against_measurements": {"summary": "The barrier for holes was compared with five measured junctions (Schafranek et al., 2011; Treske et al., 2015; Baniecki et al., 2017; Kim et al., 2019; Hoffmann et al., 2026), which are too few for a verdict. Two of the five are photoemission values that their authors think 0.3 and 0.4 eV too small, and two more junctions were left out since laboratories disagree. Its mean error was 0.58 eV in a value, more than the measured values' mean size of 0.34 eV, and 0.43 eV in a change between two junctions, which beats predicting no change (0.73 eV) only through one of the five. Two barriers calculated as 1.1 eV were measured as 0.16 and 0.30 eV, and one calculated as −0.54 eV as 0.15 eV. HSE06, which hadn't been chosen beforehand, did better on the same five, with 0.37 eV in a value and 0.16 eV in a change. The barrier for electrons did worse than predicting no change, with a mean error of 1.2 eV on six junctions, whose values were derived from valence offsets and gaps, or from tunnelling fits that their authors call underestimates (Kim et al., 2017 and 2019; Cho et al., 2021). Alloys and the gaps are unchecked.", "properties": {"barrier for holes": {"bar": "missed, with too few cases, an error in a change of 0.43 eV, against a bar of 0.35 and 0.73 for predicting no change, and an error in a value of 0.58 eV, against a bar of 0.17", "least_change_taken_as_resolved": "0.75 eV"}}, "failed": {"barrier for electrons": "an error in a change of 0.83 eV, against a bar of 0.13 and 0.27 for predicting no change"}}, "warnings": "An alloy is one small ordered cell, the interfaces are undoped, and the atoms don't vibrate. Whether a layer could be grown, or would relax its strain, separate or take another structure, is untested. Each bulk layer keeps a centre of inversion, so a ferroelectric is calculated unpolarised. The superlattice's free planes can polarise. In five junctions with a titanate, barring their moves in the plane changed the r²SCAN line-up by up to 0.05 eV. Relaxed in the DFT code's r²SCAN, eleven alloys' lattice constants lay from 0.1% below to 0.8% above the interpolated ones, so an alloy's strains can be out by that much. Two B cations in equal amounts are in rock-salt order, whose gap may be far from a random alloy's. The layers share an AO plane at one interface and a BO₂ plane at the other, and the barriers are the mean of the two. Those planes leave no charge even where the cations' valences differ, so any electron gas is left out.", "definitions": "The barrier for electrons is the second layer's conduction edge less the first's, and that for holes is the first's valence edge less the second's. Of the four methods, the last is the result, and the only one that the check against measurements speaks of. The substrate only sets the lattice in the plane. Strain is positive under tension, against a lattice that in an alloy is interpolated linearly between calculated ones.", "barriers_from_the_first_layer_into_the_second_eV": {"r²SCAN": {"electrons": 2.36, "holes": 0.43}, "HSE06": {"electrons": 2.712, "holes": 0.674}, "dielectric-dependent hybrid": {"electrons": 2.91, "holes": 0.928}, "that hybrid with spin–orbit coupling": {"electrons": 2.954, "holes": 0.915}}, "calculated_alignment": "straddling (type I)", "layers": [{"material": "PbTi₀.₂₅Ge₀.₇₅O₃", "is_an_ordered_model_of_an_alloy": true, "strains_along_the_cell_vectors_in_the_plane_percent": [2.56, 2.56], "principal_strains_in_the_plane_percent": [2.56, 2.56], "strain_along_the_growth_percent": -2.17, "mean_bonds_A": {"Ti–O": 1.991, "Ge–O": 1.938}, "mean_B_O_B_angles_degrees": {"in the plane": 180.0, "across the plane": 180.0}, "electronic_permittivity_r2scan": 6.34, "share_of_exact_exchange": 0.158, "orbitals_of_the_edges_r2scan": {"valence": {"O 2p": 0.668, "Ge 4p": 0.009, "Pb 6s": 0.317}, "conduction": {"O 2s": 0.15, "O 2p": 0.222, "Ti 4s": 0.02, "Ti 3d": 0.019, "Ge 4s": 0.567, "Pb 6s": 0.008, "Pb 6p": 0.01}}, "gap_eV": {"r²SCAN": 1.768, "HSE06": 2.487, "dielectric-dependent hybrid": 2.46, "that hybrid with spin–orbit coupling": 2.429}, "structure_before_relaxing_A": {"symbols": ["O", "O", "O", "O", "O", "O", "O", "O", "O", "O", "O", "O", "Ti", "Ge", "Ge", "Ge", "Pb", "Pb", "Pb", "Pb"], "cell": [[5.604, 0.0, 0.0], [0.0, 5.604, 0.0], [0.0, 0.0, 7.611577]], "positions": [[1.2609, 1.5411, -0.190271], [4.0629, 1.2609, 0.190271], [1.5411, 4.3431, -0.190271], [4.3431, 4.0629, 0.190271], [0.280227, 0.0, 1.902894], [2.521773, 2.802, 1.902894], [1.2609, 1.5411, 3.99606], [4.0629, 1.2609, 3.615517], [1.5411, 4.3431, 3.99606], [4.3431, 4.0629, 3.615517], [-0.280227, 0.0, 5.708683], [3.082227, 2.802, 5.708683], [0.0, 0.0, 0.0], [2.802, 2.802, 0.0], [0.0, 0.0, 3.805789], [2.802, 2.802, 3.805789], [2.802, 0.0, 1.902894], [0.0, 2.802, 1.902894], [2.802, 0.0, 5.708683], [0.0, 2.802, 5.708683]]}, "structure_after_relaxing_A": {"symbols": ["O", "O", "O", "O", "O", "O", "O", "O", "O", "O", "O", "O", "Ti", "Ge", "Ge", "Ge", "Pb", "Pb", "Pb", "Pb"], "cell": [[5.604, 0.0, 0.0], [0.0, 5.604, 0.0], [-8e-05, -8.6e-05, 7.56026]], "positions": [[1.426762, 1.426943, 7.559978], [4.176965, 1.426725, 0.000444], [1.426955, 4.177189, 7.559816], [4.177158, 4.176971, 0.000282], [0.000353, -0.000117, 1.93728], [2.801304, 2.801955, 1.912763], [1.402809, 1.401955, 3.780486], [4.202195, 1.40264, 3.779579], [1.401726, 4.201273, 3.780681], [4.201112, 4.201959, 3.779774], [5.603567, 3.1e-05, 5.622979], [2.802617, 2.801958, 5.647497], [-0.0, 0.0, -0.0], [2.802, 2.802, -0.0], [-4e-05, -4.3e-05, 3.78013], [2.80196, 2.801957, 3.78013], [2.802227, 0.000155, 1.917607], [4e-06, 2.801992, 1.917135], [2.801693, -0.000241, 5.642653], [-8.4e-05, 2.801921, 5.643125]]}}, {"material": "LaAl₀.₂₅Sc₀.₇₅O₃", "is_an_ordered_model_of_an_alloy": true, "strains_along_the_cell_vectors_in_the_plane_percent": [-0.64, -0.64], "principal_strains_in_the_plane_percent": [-0.64, -0.64], "strain_along_the_growth_percent": 0.77, "mean_bonds_A": {"Al–O": 1.948, "Sc–O": 2.082}, "mean_B_O_B_angles_degrees": {"in the plane": 152.8, "across the plane": 153.2}, "electronic_permittivity_r2scan": 4.59, "share_of_exact_exchange": 0.218, "orbitals_of_the_edges_r2scan": {"valence": {"O 2p": 0.972, "La 5p": 0.009, "La 5d": 0.009}, "conduction": {"O 2p": 0.035, "Sc 3d": 0.55, "La 5d": 0.145, "La 4f": 0.268}}, "gap_eV": {"r²SCAN": 4.558, "HSE06": 5.872, "dielectric-dependent hybrid": 6.298, "that hybrid with spin–orbit coupling": 6.298}, "structure_before_relaxing_A": {"symbols": ["O", "O", "O", "O", "O", "O", "O", "O", "O", "O", "O", "O", "Al", "Sc", "Sc", "Sc", "La", "La", "La", "La"], "cell": [[5.604, 0.0, 0.0], [0.0, 5.604, 0.0], [0.0, 0.0, 8.007707]], "positions": [[1.2609, 1.5411, -0.200172], [4.0629, 1.2609, 0.200172], [1.5411, 4.3431, -0.200172], [4.3431, 4.0629, 0.200172], [0.280229, 0.0, 2.001927], [2.521771, 2.802, 2.001927], [1.2609, 1.5411, 4.204025], [4.0629, 1.2609, 3.803682], [1.5411, 4.3431, 4.204025], [4.3431, 4.0629, 3.803682], [-0.280229, 0.0, 6.00578], [3.082229, 2.802, 6.00578], [0.0, 0.0, 0.0], [2.802, 2.802, 0.0], [0.0, 0.0, 4.003854], [2.802, 2.802, 4.003854], [2.802, 0.0, 2.001927], [0.0, 2.802, 2.001927], [2.802, 0.0, 6.00578], [0.0, 2.802, 6.00578]]}, "structure_after_relaxing_A": {"symbols": ["O", "O", "O", "O", "O", "O", "O", "O", "O", "O", "O", "O", "Al", "Sc", "Sc", "Sc", "La", "La", "La", "La"], "cell": [[5.604, 0.0, 0.0], [0.0, 5.604, 0.0], [0.023386, 0.012535, 8.038348]], "positions": [[1.2092, 1.511997, 7.702674], [4.121718, 1.19075, 0.339548], [1.505668, 4.425784, 7.6988], [4.418186, 4.104537, 0.335674], [0.465, 0.103805, 1.912987], [2.335054, 2.923755, 1.99794], [1.11765, 1.701098, 4.385722], [3.923436, 1.109162, 3.634512], [1.70395, 4.507372, 4.403836], [4.509736, 3.915437, 3.652626], [5.162386, -0.09127, 6.125361], [3.292333, 2.692779, 6.040408], [0.0, 0.0, 0.0], [2.802, 2.802, -0.0], [0.011693, 0.006267, 4.019174], [2.813693, 2.808267, 4.019174], [2.849688, -0.163969, 1.959289], [-0.032032, 2.617408, 1.95722], [2.777698, 0.176504, 6.079059], [0.055418, 2.999126, 6.081128]]}}], "superlattice": {"thicknesses_A": {"LaAl₀.₂₅Sc₀.₇₅O₃": 22.1, "PbTi₀.₂₅Ge₀.₇₅O₃": 24.6}, "atoms_held": [1, 3, 6, 8, 11, 14, 17, 20, 23, 26, 29, 31, 34, 36, 39, 42, 45, 48, 51, 53, 56, 59, 63, 66, 70, 73, 76, 79, 82, 85, 89, 92, 95, 98, 102, 105, 108, 111, 115, 118], "structure_before_relaxing_A": {"symbols": ["O", "O", "O", "O", "O", "O", "O", "O", "O", "O", "O", "O", "O", "O", "O", "O", "O", "O", "O", "O", "O", "O", "O", "O", "O", "O", "O", "O", "O", "O", "O", "O", "O", "Al", "Al", "Al", "Sc", "Sc", "Sc", "Sc", "Sc", "Sc", "Sc", "Sc", "La", "La", "La", "La", "La", "La", "La", "La", "La", "La", "La", "O", "O", "O", "O", "O", "O", "O", "O", "O", "O", "O", "O", "O", "O", "O", "O", "O", "O", "O", "O", "O", "O", "O", "O", "O", "O", "O", "O", "O", "O", "O", "O", "O", "O", "O", "O", "O", "O", "O", "Ti", "Ti", "Ti", "Ge", "Ge", "Ge", "Ge", "Ge", "Ge", "Ge", "Ge", "Ge", "Ge", "Pb", "Pb", "Pb", "Pb", "Pb", "Pb", "Pb", "Pb", "Pb", "Pb", "Pb", "Pb", "Pb"], "cell": [[5.604, 0.0, 0.0], [0.0, 5.604, 0.0], [0.064052, 0.034192, 46.676302]], "positions": [[1.249865, 1.533654, 46.340628], [1.2092, 1.511997, 7.702674], [1.232586, 1.524532, 15.741022], [4.145104, 1.203285, 8.377896], [4.16849, 1.21582, 16.416244], [1.546333, 4.447441, 46.336754], [1.505668, 4.425784, 7.6988], [1.529054, 4.438319, 15.737148], [4.441572, 4.117072, 8.374022], [4.464958, 4.129607, 16.41237], [0.465, 0.103805, 1.912987], [0.488386, 0.11634, 9.951335], [0.511772, 0.128875, 17.989683], [2.335054, 2.923755, 1.99794], [2.35844, 2.93629, 10.036288], [2.381826, 2.948825, 18.074636], [1.11765, 1.701098, 4.385722], [1.141036, 1.713633, 12.42407], [1.164422, 1.726168, 20.462418], [3.923436, 1.109162, 3.634512], [3.946822, 1.121697, 11.67286], [3.970208, 1.134232, 19.711208], [1.70395, 4.507372, 4.403836], [1.727336, 4.519907, 12.442184], [1.750722, 4.532442, 20.480532], [4.509736, 3.915437, 3.652626], [4.533122, 3.927972, 11.690974], [4.556508, 3.940507, 19.729322], [5.162386, 5.51273, 6.125361], [5.185772, 5.525265, 14.163709], [3.292333, 2.692779, 6.040408], [3.315719, 2.705314, 14.078756], [3.339105, 2.717849, 22.117104], [-0.0, 0.0, -0.0], [0.023386, 0.012535, 8.038348], [0.046772, 0.02507, 16.076696], [2.825386, 2.814535, 8.038348], [2.848772, 2.82707, 16.076696], [0.011693, 0.006267, 4.019174], [0.035079, 0.018802, 12.057522], [0.058465, 0.031337, 20.09587], [2.813693, 2.808267, 4.019174], [2.837079, 2.820802, 12.057522], [2.860465, 2.833337, 20.09587], [2.849688, 5.440031, 1.959289], [2.873074, 5.452566, 9.997637], [2.89646, 5.465101, 18.035985], [5.571968, 2.617408, 1.95722], [5.595354, 2.629943, 9.995568], [5.61874, 2.642478, 18.033916], [2.777698, 0.176504, 6.079059], [2.801084, 0.189039, 14.117407], [0.055418, 2.999126, 6.081128], [0.078804, 3.011661, 14.119476], [0.10219, 3.024196, 22.157824], [1.491133, 1.461479, 23.99524], [1.491053, 1.461393, 31.5555], [1.490973, 1.461307, 39.11576], [4.241256, 1.461175, 23.995966], [4.241176, 1.461089, 31.556226], [4.241096, 1.461003, 39.116486], [4.176965, 1.426725, 0.000444], [1.491326, 4.211725, 23.995078], [1.491246, 4.211639, 31.555338], [1.491166, 4.211553, 39.115598], [4.241449, 4.211421, 23.995804], [4.241369, 4.211335, 31.556064], [4.241289, 4.211249, 39.116324], [4.177158, 4.176971, 0.000282], [0.064644, 0.034333, 25.932802], [0.064564, 0.034247, 33.493062], [0.064484, 0.034161, 41.053322], [2.865595, 2.836405, 25.908285], [2.865515, 2.836319, 33.468545], [2.865435, 2.836233, 41.028805], [1.4671, 1.436405, 27.776008], [1.46702, 1.436319, 35.336268], [1.46694, 1.436233, 42.896528], [4.266486, 1.43709, 27.775101], [4.266406, 1.437004, 35.335361], [4.266326, 1.436918, 42.895621], [1.466017, 4.235723, 27.776203], [1.465937, 4.235637, 35.336463], [1.465857, 4.235551, 42.896723], [4.265403, 4.236409, 27.775296], [4.265323, 4.236323, 35.335556], [4.265243, 4.236237, 42.895816], [0.063938, 0.034567, 22.058241], [0.063858, 0.034481, 29.618501], [0.063778, 0.034395, 37.178761], [0.063698, 0.034309, 44.739021], [2.866908, 2.836408, 29.643019], [2.866828, 2.836322, 37.203279], [2.866748, 2.836236, 44.763539], [0.064291, 0.03445, 23.995522], [0.064211, 0.034364, 31.555782], [0.064131, 0.034278, 39.116042], [2.866291, 2.83645, 23.995522], [2.866211, 2.836364, 31.555782], [2.866131, 2.836278, 39.116042], [2.802, 2.802, 0.0], [0.064251, 0.034407, 27.775652], [0.064171, 0.034321, 35.335912], [0.064091, 0.034235, 42.896172], [2.866251, 2.836407, 27.775652], [2.866171, 2.836321, 35.335912], [2.866091, 2.836235, 42.896172], [2.866518, 0.034605, 25.913129], [2.866438, 0.034519, 33.473389], [2.866358, 0.034433, 41.033649], [0.064295, 2.836442, 25.912657], [0.064215, 2.836356, 33.472917], [0.064135, 2.83627, 41.033177], [2.866064, 0.034295, 22.077915], [2.865984, 0.034209, 29.638175], [2.865904, 0.034123, 37.198435], [2.865824, 0.034037, 44.758695], [0.064207, 2.836371, 29.638647], [0.064127, 2.836285, 37.198907], [0.064047, 2.836199, 44.759167]]}, "structure_after_relaxing_A": {"symbols": ["O", "O", "O", "O", "O", "O", "O", "O", "O", "O", "O", "O", "O", "O", "O", "O", "O", "O", "O", "O", "O", "O", "O", "O", "O", "O", "O", "O", "O", "O", "O", "O", "O", "Al", "Al", "Al", "Sc", "Sc", "Sc", "Sc", "Sc", "Sc", "Sc", "Sc", "La", "La", "La", "La", "La", "La", "La", "La", "La", "La", "La", "O", "O", "O", "O", "O", "O", "O", "O", "O", "O", "O", "O", "O", "O", "O", "O", "O", "O", "O", "O", "O", "O", "O", "O", "O", "O", "O", "O", "O", "O", "O", "O", "O", "O", "O", "O", "O", "O", "O", "Ti", "Ti", "Ti", "Ge", "Ge", "Ge", "Ge", "Ge", "Ge", "Ge", "Ge", "Ge", "Ge", "Pb", "Pb", "Pb", "Pb", "Pb", "Pb", "Pb", "Pb", "Pb", "Pb", "Pb", "Pb", "Pb"], "cell": [[5.604, 0.0, 0.0], [0.0, 5.604, 0.0], [0.064052, 0.034192, 46.676302]], "positions": [[1.537344, 1.417769, 46.76638], [1.2092, 1.511997, 7.702674], [1.232153, 1.519378, 15.729982], [4.145104, 1.203285, 8.377896], [4.166695, 1.222168, 16.38638], [1.392153, 4.171016, 46.693066], [1.505668, 4.425784, 7.6988], [1.520516, 4.434215, 15.734315], [4.441572, 4.117072, 8.374022], [4.448914, 4.135577, 16.400166], [0.229466, 0.004317, 1.913232], [0.488386, 0.11634, 9.951335], [0.4735, 0.120381, 17.943899], [2.561332, 2.873577, 1.929596], [2.35844, 2.93629, 10.036288], [2.40469, 2.910458, 18.055003], [1.064465, 1.757656, 4.253517], [1.141036, 1.713633, 12.42407], [1.061529, 1.800217, 20.344055], [3.80981, 1.022233, 3.739794], [3.946822, 1.121697, 11.67286], [3.983615, 1.155342, 19.645964], [1.726131, 4.54412, 4.285341], [1.727336, 4.519907, 12.442184], [1.767999, 4.551265, 20.212528], [4.584094, 3.841905, 3.756388], [4.533122, 3.927972, 11.690974], [4.569867, 3.904198, 19.832143], [5.184568, 5.525379, 6.119316], [5.185772, 5.525265, 14.163709], [3.25266, 2.704748, 6.025972], [3.315719, 2.705314, 14.078756], [3.139628, 2.922967, 22.168562], [0.103858, 0.075152, 0.050895], [0.023386, 0.012535, 8.038348], [0.03057, 0.029493, 16.054642], [2.825386, 2.814535, 8.038348], [2.847645, 2.820712, 16.065249], [-0.030286, 0.033942, 4.013212], [0.035079, 0.018802, 12.057522], [0.058224, 0.023109, 19.992421], [2.835736, 2.82037, 4.006421], [2.837079, 2.820802, 12.057522], [2.826773, 2.791503, 20.071554], [2.786698, 5.551777, 1.916265], [2.873074, 5.452566, 9.997637], [2.862737, 5.459733, 18.002073], [5.62077, 2.806291, 1.912058], [5.595354, 2.629943, 9.995568], [5.608316, 2.652542, 18.031231], [2.777284, 0.170144, 6.052826], [2.801084, 0.189039, 14.117407], [0.047697, 3.001372, 6.056172], [0.078804, 3.011661, 14.119476], [0.043139, 2.956371, 22.092913], [1.487945, 1.517135, 23.831965], [1.491053, 1.461393, 31.5555], [1.471956, 1.439612, 39.093204], [4.323063, 1.537308, 24.026496], [4.241176, 1.461089, 31.556226], [4.218238, 1.429331, 39.112889], [4.201988, 1.428549, 0.312333], [1.553639, 4.203773, 23.906448], [1.491246, 4.211639, 31.555338], [1.447101, 4.168276, 39.147102], [4.33516, 4.237995, 24.133754], [4.241369, 4.211335, 31.556064], [4.186429, 4.186316, 39.184087], [4.102913, 4.18022, 0.224338], [0.211998, 0.082368, 25.970671], [0.064564, 0.034247, 33.493062], [0.024764, 0.048747, 41.096869], [2.919276, 2.842012, 25.902417], [2.865515, 2.836319, 33.468545], [2.730573, 2.797936, 41.061249], [1.500718, 1.356523, 27.847617], [1.46702, 1.436319, 35.336268], [1.462889, 1.576694, 43.008586], [4.287648, 1.552333, 27.785066], [4.266406, 1.437004, 35.335361], [4.249638, 1.2801, 42.924265], [1.628033, 4.168576, 27.786677], [1.465937, 4.235637, 35.336463], [1.278604, 4.364119, 42.992335], [4.396047, 4.334261, 27.743767], [4.265323, 4.236323, 35.335556], [4.072942, 4.103737, 42.909027], [-0.05227, -0.065587, 22.139907], [0.107138, 0.034574, 29.61842], [0.063778, 0.034395, 37.178761], [-0.078818, 0.041223, 44.855914], [2.977804, 2.879668, 29.655084], [2.866828, 2.836322, 37.203279], [2.855309, 2.84947, 44.843655], [-0.064988, 0.126914, 23.991458], [0.064211, 0.034364, 31.555782], [0.126748, 0.141072, 39.146494], [2.834002, 2.818342, 23.991966], [2.866211, 2.836364, 31.555782], [2.902491, 2.823914, 39.135768], [2.806725, 2.742662, 0.066821], [-0.061509, 0.160698, 27.779982], [0.064171, 0.034321, 35.335912], [0.216855, 0.221827, 43.000638], [2.738719, 2.719857, 27.788463], [2.866171, 2.836321, 35.335912], [3.024766, 2.640788, 42.943471], [2.679579, -0.11688, 25.936163], [2.866438, 0.034519, 33.473389], [3.051707, -0.150036, 41.054258], [-0.095701, 2.983923, 25.952443], [0.064215, 2.836356, 33.472917], [0.239035, 3.037824, 41.071398], [2.736893, -0.006762, 22.034411], [2.745597, -0.076639, 29.64974], [2.865904, 0.034123, 37.198435], [3.062555, -0.164614, 44.826272], [-0.088209, 2.902299, 29.666833], [0.064127, 2.836285, 37.198907], [0.254827, 3.045934, 44.834888]]}}, "run_times": ["r²SCAN relaxation of a strained layer in the DFT code, 4 runs (20 atoms): 62 to 272 s each on 16 vCPUs (Intel Xeon).", "r²SCAN bands and permittivity of a strained layer in the DFT code, 2 runs (20 atoms): 111 to 286 s each on 16 vCPUs (Intel Xeon).", "r²SCAN, HSE06, dielectric-dependent hybrid and spin–orbit levels of a strained layer in the DFT code, 2 runs (20 atoms): 201 to 628 s each on 16 vCPUs (Intel Xeon).", "r²SCAN relaxation of the superlattice (120 atoms): 480 s on 16 vCPUs (Intel Xeon)."]}